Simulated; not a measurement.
{"formula": "BaTiO3", "space_group": "P4mm", "property": "core-level shift in X-ray photoemission", "of": {"line": "Ti 2p", "reference": "titanium, in space group 194"}, "method": {"name": "r²SCAN without spin–orbit coupling, with a core electron taken out of one atom in a supercell of 80 atoms, and the valence electrons relaxed (ΔSCF). Our own script subtracts the reference crystal's result", "program": "VASP 6.6.1, with our DFT code and pydefect 0.10.1 for a charged supercell's images", "known_error": "In our tests on 16 lines of oxides with a gap, 11 shifts were 0.4 to 1.5 eV above the measured ones, by 1.1 on average, and the others, which were Ti's and those of the narrow-gap Bi₂O₂Se, were up to 0.8 below them."}, "notes": ["The hole leaves the supercell charged. The screening part includes a correction of +0.38 eV for its periodic images, with the electrons' permittivity of 5.0 to 5.7 that our DFT code gives in r²SCAN.", "Counted from the valence band's top, as the known error's measurements of such crystals are too, a shift tells as much of that top as of the atom's charge. Counted from the Fermi level, as most spectra are, the line would lie higher by up to that top's real distance from the conduction band. The top is r²SCAN's, whose error differs between kinds of state, so a small shift between two crystals with unlike tops may be the functional's.", "A positive shift is a higher binding energy than the reference's. The initial-state part is from the level's depth in the ground state, and the screening part is positive where the hole is screened less well than in the reference. Satellites, vibrations and surfaces are left out.", "The level's depth is from the crystal's own cell, and the screening part from two runs of the supercell with the same settings, with the hole and without. There the hole's atom is a species of its own, and the others may have softer PAW files.", "The reference was calculated at its measured structure.", "The remaining notes are on the crystal's structure and ground state.", "The gap in r²SCAN is typically 20 to 30% too narrow, by our tests."], "structure": {"cell": {"a": 3.972, "c": 4.113}, "sites": [["Ba", "1a", 0, 0, 0], ["Ti", "1b", 0.5, 0.5, 0.4819], ["O", "1b", 0.5, 0.5, 0.0391], ["O", "2c", 0.5, 0, 0.5222]], "relaxed_in": "r²SCAN", "starting_structure": "a measured one from the Crystallography Open Database"}, "values": {"binding_energy_from_the_valence_band_top_eV": 455.52, "binding_energy_shift_eV": 1.72, "initial_state_part_eV": 0.0, "screening_part_eV": 1.72, "counted_from": "the valence band's top", "reference_counted_from": "the Fermi level"}, "ground_state": {"method": "r²SCAN", "program": "our DFT code", "energy_above_hull_meV_per_atom": 0, "magnetic_order": "none"}, "run_times": {"this_property": ["Our DFT code, r²SCAN DFPT permittivity and Born charges with their ground state (5 atoms, 250 k-points, 250-point k-mesh for the density and further k-points of its own for the field's response): 17 s on 4 vCPUs (Intel Xeon).", "pydefect, image-charge correction: 3 s on 4 vCPUs (AMD EPYC).", "Its runs, timed or not, include those on its reference."]}}